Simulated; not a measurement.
{"formula": "CdS", "space_group": "P6_3mc", "property": "the optical frequencies, with the atoms that move in each", "method": {"name": "lattice dynamics at Γ, starting from the crystal as relaxed in revPBE+D3", "program": "our DFT code", "run_in": "revPBE+D3", "as_run": ["Our DFT code calculated the vibrations at Γ by perturbation theory in revPBE+D3, for the relaxed crystal."], "in_general": "The harmonic frequencies at the zone centre of the primitive cell are calculated in the ground state's own method and magnetic order, for a metal or an insulator. They leave out the longitudinal shift, anharmonicity and the rest of the zone, so they can't show that a crystal is stable. Against 15 or more crystals' measurements, r²SCAN's and HSE06's highest frequency was typically 2 or 3% off, more if soft. Our DFT code gives the force constants, or VASP the forces on displaced atoms, from which our own scripts take them. The scripts impose the crystal's symmetry and the acoustic sum rule, and find the modes."}, "notes": ["Our DFT code calculated the vibrations at Γ by perturbation theory in revPBE+D3, for the relaxed crystal."], "structure": {"cell": {"a": 4.131, "c": 6.729}, "sites": [["Cd", "2b", "1/3", "2/3", 0], ["S", "2b", "1/3", "2/3", 0.3761]], "relaxed_in": "revPBE+D3", "starting_structure": "a measured one from the Crystallography Open Database"}, "values": {"lowest_optical_vibration_at_Γ_in_cm⁻¹": 35, "highest_vibration_at_Γ_without_the_longitudinal_shift_in_cm⁻¹": 299}, "notes_on_the_results": {"notes": ["Optical vibrations at Γ in cm⁻¹, each with the element that has the largest share of its kinetic energy: 35 (×2, 82% Cd), 135 (96% Cd), 233 (78% S), 239 (×2, 78% S), 253 (×2, 82% S), 299 (96% S). In a polar crystal these are the transverse frequencies.", "Each element's frequency in cm⁻¹, if one of its atoms moved in every primitive cell, all in step, with the other atoms held, as a root mean square over sites and directions: Cd 117 and S 232. The root mean square of all the frequencies at Γ, with the three acoustic ones as zero, is 184 cm⁻¹."]}, "run_times": {"this_calculation": ["Our DFT code, revPBE+D3 DFPT Γ-point phonons with their ground state (4 atoms, 320 k-points): 20 s on 4 vCPUs (Intel Xeon).", "Our DFT code, revPBE+D3 DFPT Γ-point phonons with their ground state (4 atoms, 1,152 k-points): 32 s on 16 vCPUs (Intel Xeon).", "Together these used 9.9 vCPU-minutes."]}}